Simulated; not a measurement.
{"formula": "VCoIr6", "space_group": "P4/mmm", "property": "relaxed structure and formation energy", "method": {"name": "r²SCAN", "program": "dft", "known_error": "On magnetic metals in our tests, it missed measured formation enthalpies by 0.08 eV per atom and volumes by 2% on average. Its competing phases and elements may have used any of our builds. Put on one zero, their energies agreed within 0.13 meV per atom in nine of ten, but about one magnetic run in fifty ended in another state."}, "notes": ["A learned potential took the relaxation's first steps, and DFT finished it. No distortion of lower symmetry was looked for, except any that an order of spins or orbitals brings, so the crystal may be unstable against one.", "The values with spin–orbit coupling rest on a further run, with no atom moved and the spins started along c. All the others leave it out.", "The hull is built from a list of measured and predicted phases of these elements, in the same method. Most of those were relaxed by a learned potential and then loosely by DFT, which in a few left the potential's cell as it was.", "In our tests the cohesive energies of 22 transition metals missed by 0.4 eV per atom on average, and a compound carries its elements' errors in proportion.", "The states at the Fermi level are averaged over about 0.1 eV.", "A label such as Ir1 counts that element's sites, in the structure's order.", "The formation energy is relative to bcc V, ferromagnetic fcc Co (lower in r²SCAN than its usual form) and fcc Ir.", "Our list of phases has no other structure of this formula, so none was compared.", "r²SCAN puts the magnetic metals Cr, Fe and Co too low in energy beside many of their compounds, so one that has been made can seem unstable, most of all where that element is among its competing phases. In our tests, the formation energies of CoSb, Co₂P, Zr₂Co, HfCo₂, FeGe, FeSi and Cr₃Si lay about 0.1 to 0.2 eV per atom above measured ones, but those of Pt's alloys with Cr or Fe (CrPt₃, FePt, FePt₃ and Fe₃Pt) lay about as far below.", "r²SCAN can give a metal moments that are too large, or that the real one lacks, and can choose the wrong order."], "values": {"formation_energy_eV_per_atom": -0.247, "energy_above_hull_meV_per_atom": 30, "cohesive_energy_eV_per_atom": 6.77, "band_gap_eV": 0.0, "states_at_fermi_level_per_eV_per_atom": 0.78, "unenhanced_sommerfeld_coefficient_mJ_per_K2_per_mol_of_atoms": 1.84, "density_g_per_cm3": 19.14, "volume_Å3_per_atom": 13.7, "magnetic_order": "antiferromagnetic", "kind_of_order_is_decided_in_this_method": true, "net_moment_μB_per_formula_unit": 0.0, "formation_energy_with_spin_orbit_eV_per_atom": -0.249, "band_gap_with_spin_orbit_eV": 0.0, "states_at_fermi_level_with_spin_orbit_per_eV_per_atom": 0.83, "dimensions_of_bonding": 3, "is_polar": false, "nearest_neighbours_Å": {"Co–Ir": 2.69, "Ir–Ir": 2.69, "V–Ir": 2.69}, "neighbours": {"V": "12 Ir at 2.69 Å [cuboctahedron]", "Co": "12 Ir at 2.69 Å [cuboctahedron]", "Ir1": "8 Ir at 2.69 Å, 2 V at 2.69 Å and 2 Co at 2.69 Å [cuboctahedron]", "Ir2": "2 V at 2.69 Å, 8 Ir at 2.69 Å and 2 Co at 2.69 Å [cuboctahedron]"}, "shortest_distances_of_other_pairs_Å": {"V–V": 3.8, "Co–Co": 3.8, "V–Co": 3.8}, "lowest_mixture_of_other_formulas": [{"formula": "VIr3", "space_group": "P6_3/mmc", "share_of_atoms": 0.5, "formation_energy_eV_per_atom": -0.554, "structure_is_from": "the Materials Project"}, {"formula": "Ir", "share_of_atoms": 0.375}, {"formula": "Co", "share_of_atoms": 0.125}], "energy_above_that_mixture_meV_per_atom": 30}, "structure": {"cell": {"a": 5.372, "c": 3.798}, "sites": [["V", "1a", 0, 0, 0], ["Co", "1c", 0.5, 0.5, 0], ["Ir", "2f", 0, 0.5, 0], ["Ir", "4k", 0.25, 0.25, 0.5]], "relaxed_in": "r²SCAN", "before_relaxation": {"source": "a calculated one from the Alexandria database", "space_group": "P4/mmm", "cell": {"a": 5.412, "c": 3.816}, "sites": [["V", "1a", 0, 0, 0], ["Co", "1c", 0.5, 0.5, 0], ["Ir", "2f", 0, 0.5, 0], ["Ir", "4k", 0.2506, 0.2506, 0.5]]}}, "notes_on_the_results": {"notes": ["The VIr₃ in the mixture lies 19 meV per atom below a measured form, which is in space group Pm-3m (COD 1538096)."]}, "run_times": {"relaxation_and_ground_state": ["The learned potential PET-OMat, first guess at the structure, which DFT may not use (8 atoms): 7 s on 4 vCPUs (Intel Xeon).", "r²SCAN single point, 7 runs: from 10 s (8 atoms, 432 k-points, light settings) to 53 s (16 atoms, 216 k-points, spin-polarised, light settings) on 4 vCPUs (AMD EPYC), summing to 3.6 min.", "r²SCAN single point, 3 runs (16 atoms, spin-polarised): from 13 s (216 k-points, light settings) to 29 s (8×8×8 k-mesh) on 16 vCPUs (AMD EPYC), summing to 58 s.", "r²SCAN relaxation, 2 runs (8 atoms, spin-polarised, 4 steps): 12 s (350 k-points) and 19 s (784 k-points) on 16 vCPUs (AMD EPYC).", "r²SCAN single point with band energies (16 atoms, 8×8×8 k-mesh, bands at 94 k-points, spin-polarised): 42 s on 16 vCPUs (AMD EPYC).", "r²SCAN single point with density of states (16 atoms, 5×5×5 k-mesh, 10×10×10 k-mesh for the density of states, spin-polarised): 25 s on 16 vCPUs (AMD EPYC).", "r²SCAN+SOC single point with density of states (16 atoms, 5×5×5 k-mesh, 10×10×10 k-mesh for the density of states): 76 s on 16 vCPUs (AMD EPYC).", "Together these used 77 vCPU-minutes."]}}